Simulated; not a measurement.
{"formula": "BaBi2Te4", "space_group": "Cmcm", "property": "relaxed structure and formation energy", "method": {"name": "r²SCAN+rVV10", "program": "dft"}, "notes": ["A learned potential took the relaxation's first steps, and DFT finished it. No distortion of lower symmetry was looked for, except any that an order of spins or orbitals brings, so the crystal may be unstable against one.", "The hull is built from a list of measured and predicted phases of these elements, in the same method. Most of those were relaxed by a learned potential and then loosely by DFT, which in a few left the potential's cell as it was.", "Without spin–orbit coupling, which lowers free atoms of Tl, Pb, Bi and Po, the cohesive energy is too high.", "A label such as Te1 counts that element's sites, in the structure's order.", "The formation energy is relative to bcc Ba, rhombohedral Bi and trigonal Te.", "Our list of phases has no other structure of this formula, so none was compared.", "Without spin–orbit coupling, the gap in r²SCAN+rVV10 of a compound of Pb, Bi or Po can be far wider than the real one, as it is in PbTe and Bi₂Te₃.", "With spin–orbit coupling a gap in r²SCAN+rVV10 is usually too narrow, so it needn't be nearer the real one than the gap without."], "structure": {"cell": {"a": 4.537, "b": 14.76, "c": 15.5}, "sites": [["Ba", "4c", 0, 0.1119, 0.25], ["Bi", "8f", 0, 0.365, 0.0686], ["Te", "4a", 0, 0, 0], ["Te", "4c", 0, 0.4426, 0.25], ["Te", "8f", 0, 0.2703, 0.6137]], "relaxed_in": "r²SCAN+rVV10", "before_relaxation": {"source": "a calculated one from the Alexandria database", "space_group": "Cmcm", "cell": {"a": 4.581, "b": 14.92, "c": 15.743}, "sites": [["Ba", "4c", 0, 0.1127, 0.25], ["Bi", "8f", 0, 0.3655, 0.069], ["Te", "4a", 0, 0, 0], ["Te", "4c", 0, 0.4435, 0.25], ["Te", "8f", 0, 0.2706, 0.6118]]}}, "values": {"formation_energy_eV_per_atom": -0.745, "energy_above_hull_meV_per_atom": 50, "cohesive_energy_eV_per_atom": 3.22, "band_gap_eV": 0.74, "gap_is_direct": false, "least_direct_gap_eV": 0.81, "density_g_per_cm3": 6.82, "volume_Å3_per_atom": 37.07, "magnetic_order": "none", "formation_energy_with_spin_orbit_eV_per_atom": -0.678, "band_gap_with_spin_orbit_eV": 0.0, "states_at_fermi_level_with_spin_orbit_per_eV_per_atom": null, "dimensions_of_bonding": 3, "is_polar": false, "nearest_neighbours_Å": {"Bi–Te": 3.04, "Ba–Te": 3.37}, "neighbours": {"Ba": "8 Te (2 at 3.37, 4 at 3.55 and 2 at 4.21 Å) [1 more Te at 4.88 Å]", "Bi": "6 Te at 3.04 to 3.20 Å [BiTe₆ octahedron, angles 85 to 94°]", "Te1": "4 Bi at 3.20 Å and 2 Ba at 4.21 Å", "Te2": "2 Bi at 3.04 Å (136° apart) and 2 Ba at 3.37 Å", "Te3": "3 Bi (2 at 3.10 and 1 at 3.15 Å) and 2 Ba at 3.55 Å"}, "lowest_mixture_of_other_formulas": [{"formula": "Bi2Te3", "space_group": "R-3m", "share_of_atoms": 0.714, "formation_energy_eV_per_atom": -0.268, "structure_is_from": "the Materials Project"}, {"formula": "BaTe", "space_group": "Fm-3m", "share_of_atoms": 0.286, "formation_energy_eV_per_atom": -2.114, "structure_is_from": "the Materials Project"}], "energy_above_that_mixture_meV_per_atom": 50}, "notes_on_the_results": {"notes": ["The values with spin–orbit coupling rest on a further run, with no atom moved. All the others leave it out. In our tests on four compounds of Pb, formation energies lay 0.12 eV per atom below measured enthalpies on average without the coupling, and 0.03 below with it. Its states at the Fermi level have no value with spin–orbit coupling, since the mesh of k-points doesn't resolve so few.", "Through its 8 Te, Ba shares faces with 2 Ba, edges with 10 Bi, and corners with 2 Ba and 4 Bi. Through its 6 Te, Bi shares edges with 5 Ba and 5 Bi, and corners with 2 Ba and 3 Bi (Bi–Te–Bi 136 to 180°).", "No moments survive from a start with parallel spins.", "The band gap is indirect, from Γ to the zone-boundary point k = (0, 1, 0). The least direct gap lies at the zone-boundary point k = (0, 1, 0). Here k is in the reciprocal axes of the conventional cell.", "With spin–orbit coupling any gap is at most 0.01 eV."], "on_the_method": {"known_error": "On compounds with a large volume per atom in our tests, it missed measured formation enthalpies by 0.06 eV per atom and volumes by 1.7% on average. Its competing phases and elements may have used any of our builds. Put on one zero, their energies agreed within 0.13 meV per atom in nine of ten, but about one magnetic run in fifty ended in another state."}}, "run_times": {"relaxation_and_ground_state": ["The learned potential PET-MAD, first guess at the structure, which DFT may not use (14 atoms): 13 s on 4 vCPUs (AMD EPYC).", "r²SCAN+rVV10 single point, 2 runs (14 atoms, 24 k-points): 12 s and 30 s (spin-polarised) on 4 vCPUs (AMD EPYC).", "r²SCAN+rVV10 relaxation, 2 runs (14 atoms): 9 s (80 k-points, 2 steps) and 17 s (48 k-points, 6 steps) on 16 vCPUs (AMD EPYC).", "r²SCAN+rVV10 single point with band energies (14 atoms, 48 k-points, bands at 70 k-points): 17 s on 16 vCPUs (AMD EPYC).", "r²SCAN+rVV10 single point with band energies (14 atoms, 48 k-points, bands at 8 k-points): 20 s on 4 vCPUs (AMD EPYC).", "r²SCAN+rVV10+SOC single point with band energies (14 atoms, 24 k-points, bands at 10 k-points): 18 s on 16 vCPUs (AMD EPYC).", "r²SCAN+rVV10+SOC single point with density of states (14 atoms, 40 k-points, 320-point k-mesh for the density of states): 6.7 min on 16 vCPUs (AMD EPYC).", "Together these used 2.1 vCPU-hours."]}}